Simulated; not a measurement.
{"material": "amorphous SiO₂/largely crystalline HfO₂ with an oxide layer of 75% Ge and 25% Y", "family": "dipole layers between amorphous silica and largely crystalline hafnia", "design": {"dopant": "Ge", "codopant": "Y", "share": 25}, "added_cations_1e14_per_cm2": {"Ge": 5.44, "Y": 1.81}, "method": "Learned potentials made this structure. NEP89 quenched the two films, and PET-MAD relaxed them, and then, with every mass set to 25 u, melted the middle of the stack at 5000 K, held it at 3200 K for 4.5 ps, cooled it to 1400 K in 9 ps and then to 100 K, and relaxed it. r²SCAN at 500 eV (PAW, Γ point, dipole correction) then relaxed it for up to 12 steps, towards 0.12 eV/Å. Atoms tagged 0 stayed where the potentials put them, and those tagged 2 moved as one body. The undoped stacks' and crystalline oxides' values were calculated beforehand in the DFT code, with the same PAW files. A threshold shift is the vacuum step of a blank, which is the same stack with a layer of HfO₂, less this stack's.", "check_against_measurements": "This method missed its check: for six elements, differences between mean shifts were 0.32 V off, where 0.25 was allowed and predicting no change gives 0.44. That supports a large change's direction, and not its size. The other quantities are unchecked. No measured shift was compared for Ge. Measured with Y alone, in other stacks: −0.14 V for 0.1 nm of its oxide, and −0.22 V for 0.7 nm (Zheng et al., IEEE Transactions on Electron Devices, 2022).", "limits": "There is no silicon channel, gate metal or fixed charge, and the layer was put at the interface by hand. The potentials have no explicit long-range electrostatics. PET-MAD's energies favour large dipoles more than r²SCAN's do, so it probably exaggerates differences between layers. The slab's free faces can set its gap. The melt's height is fixed by an assumed volume for each oxide, which the added thickness mostly repeats.", "note": "This is one small glass. Its step scatters from glass to glass by 0.6 to 1.2 V, depending on the layer, so only the mean of many is a prediction. A state's shares are as the DFT code divides it among the atoms, and another division would give other shares.", "zero_of_the_shifts": "The blank only adds HfO₂ to HfO₂, which should shift nothing, yet its vacuum step lies 0.26 ± 0.05 V from that of the stack with no layer, for an unknown cause. So the zero of these shifts is unsure by about that much, and those from the blank were mostly more negative than the measured ones. This layer's mean shift is negative from the blank and positive from the stack with no layer, so the calculation doesn't show which way it moves a threshold.", "threshold_shift_of_all_cells_V": {"mean": -0.084, "standard_error": 0.071, "cells": 126, "mean_from_the_stack_with_no_layer": 0.177}, "r2SCAN": {"vacuum_step_hafnia_less_silica_eV": -1.772, "slab_gap_eV": 4.387, "highest_filled_state_shares": {"O": 0.96, "Si": 0.0, "Hf": 0.04, "Y": 0.0, "Ge": 0.0}, "lowest_empty_state_shares": {"O": 0.53, "Si": 0.04, "Hf": 0.26, "Y": 0.01, "Ge": 0.15}, "threshold_shift_V": 0.477, "largest_force_left_eV_per_angstrom": 0.067, "dopants": {"Ge": {"effective_coordination_number": 4.42, "oxygen_bond_angstrom": 1.783, "share_of_its_oxygens_on_Si": 0.38, "share_of_its_oxygens_on_Hf": 0.5}, "Y": {"effective_coordination_number": 5.34, "oxygen_bond_angstrom": 2.263, "share_of_its_oxygens_on_Si": 0.2, "share_of_its_oxygens_on_Hf": 0.6}}, "Si_O_Si_bridges": 42, "oxygens_on_one_Si": 12, "O_O_bonds": 0}, "structure_from_the_learned_potentials": {"cell_angstrom": [10.5, 10.5, 29.0], "elements": "O O Si O O O O Si O O O Si O O O Si O Si Si O O O O O O O Si O Si Si O O O Si O O Si O Si O Si O O O O Si O O Si O Si O O O O Si O O Si O O Si Si O O Si Si O Si Si O O O O Hf O O O O O O O O O Hf Hf O Hf Hf O O Hf O Hf O O O Hf O Hf Hf O O O O O O Hf Hf O O O Hf Hf O O Hf O Hf O O Hf O O O Hf O O O O Hf Hf O Hf O O O Hf O O O O Hf Hf O Y Ge O O O Ge Y O O Ge O O Ge O O O O O O Ge O Ge", "tags": "10001001100001100100101100100110101011111001100111110011100001001111001122121112221222121112211211212121222122111212121122221221111222112111212111111111111111111111111", "positions_angstrom": [[6.286, 9.093, 9.87], [10.329, 9.98, 5.442], [3.38, 1.358, 6.145], [6.757, 5.049, 8.339], [0.811, 9.481, 9.931], [6.169, 8.656, 5.642], [4.841, 9.188, 7.824], [2.109, 8.72, 10.622], [7.007, 3.648, 12.556], [3.032, 5.545, 5.217], [8.821, 7.913, 5.518], [7.364, 7.682, 6.185], [7.902, 3.769, 6.37], [8.365, 7.663, 10.41], [2.984, 2.269, 10.43], [0.332, 0.782, 6.26], [10.494, 8.426, 7.55], [4.052, 2.097, 9.2], [10.331, 9.633, 8.639], [9.469, 2.91, 8.366], [9.537, 1.881, 10.807], [4.723, 3.605, 8.966], [4.499, 6.354, 13.214], [5.056, 0.864, 9.58], [10.488, 4.592, 6.662], [1.016, 7.548, 5.251], [8.78, 2.941, 9.831], [3.54, 8.05, 5.879], [9.413, 3.357, 6.805], [7.528, 4.807, 11.619], [10.05, 0.084, 12.729], [0.295, 0.471, 7.864], [8.786, 4.356, 10.656], [10.304, 8.426, 5.92], [2.01, 8.634, 12.225], [1.853, 0.997, 5.824], [5.119, 7.636, 14.059], [8.043, 6.08, 12.424], [2.818, 2.186, 12.063], [10.474, 6.476, 11.341], [10.086, 1.647, 12.326], [9.912, 2.078, 5.938], [6.963, 6.157, 5.882], [7.158, 2.763, 9.618], [0.934, 4.951, 9.225], [3.625, 4.202, 5.983], [1.872, 6.428, 7.382], [6.099, 1.13, 19.482], [7.681, 8.558, 9.242], [3.541, 9.348, 10.134], [6.174, 4.072, 9.451], [6.897, 1.607, 17.052], [3.558, 1.579, 7.752], [3.666, 2.724, 5.293], [6.622, 1.032, 12.75], [4.892, 9.752, 9.347], [1.187, 2.096, 12.427], [4.324, 0.111, 5.678], [2.386, 6.914, 5.898], [5.187, 4.408, 6.35], [7.48, 7.823, 7.785], [9.071, 7.155, 11.774], [4.714, 9.126, 6.223], [2.556, 3.998, 7.206], [9.268, 8.138, 13.056], [1.263, 5.964, 10.48], [7.306, 2.37, 13.449], [3.521, 3.445, 12.877], [6.7, 4.818, 6.727], [1.29, 4.928, 7.618], [2.061, 7.246, 9.942], [8.759, 9.763, 9.027], [6.385, 5.658, 23.719], [1.135, 8.412, 21.958], [4.663, 5.372, 19.215], [1.127, 5.685, 21.767], [0.119, 9.43, 15.202], [8.714, 1.826, 19.106], [9.92, 4.439, 20.113], [4.639, 8.414, 21.947], [4.638, 0.439, 21.762], [6.385, 0.408, 23.714], [6.542, 2.702, 14.816], [2.883, 5.66, 23.713], [9.888, 9.532, 22.256], [8.133, 1.695, 23.351], [2.896, 4.762, 20.011], [8.134, 6.944, 23.349], [1.136, 0.188, 19.617], [5.293, 3.667, 17.845], [0.79, 3.157, 16.161], [4.635, 1.697, 23.345], [4.634, 3.163, 21.956], [6.878, 2.82, 18.77], [6.437, 4.447, 20.073], [9.885, 8.097, 23.783], [1.571, 7.231, 16.482], [8.017, 0.024, 19.677], [6.383, 8.1, 23.77], [4.788, 10.011, 19.04], [4.635, 6.949, 23.34], [8.233, 9.685, 17.737], [6.383, 2.849, 23.78], [6.428, 9.284, 20.066], [1.131, 3.16, 21.956], [9.882, 5.655, 23.719], [8.141, 8.409, 21.958], [2.069, 4.725, 16.156], [9.88, 4.279, 22.249], [9.882, 2.847, 23.776], [4.316, 7.328, 19.135], [0.68, 9.878, 17.833], [8.218, 5.662, 19.507], [2.881, 4.28, 22.249], [9.87, 9.799, 20.155], [2.888, 8.099, 23.77], [10.492, 8.022, 17.517], [9.888, 0.407, 23.728], [10.118, 3.12, 17.912], [4.14, 0.868, 17.328], [2.882, 2.848, 23.776], [2.888, 9.532, 22.245], [8.14, 0.433, 21.771], [4.636, 5.684, 21.763], [9.696, 6.926, 19.127], [1.133, 1.696, 23.348], [2.889, 0.408, 23.712], [8.976, 7.432, 16.438], [5.09, 0.473, 15.003], [5.678, 9.306, 17.147], [5.084, 2.38, 16.178], [6.385, 4.28, 22.25], [8.131, 3.156, 21.956], [1.132, 6.946, 23.347], [0.824, 4.835, 17.902], [8.34, 4.205, 18.08], [8.132, 5.683, 21.767], [1.043, 5.666, 19.695], [1.6, 7.459, 18.99], [2.964, 9.986, 20.038], [1.13, 0.437, 21.767], [1.068, 1.887, 18.643], [6.391, 9.532, 22.245], [7.094, 7.825, 16.801], [3.289, 9.101, 17.582], [1.87, 8.275, 14.335], [8.147, 0.509, 16.519], [8.971, 2.262, 13.39], [7.957, 10.108, 14.981], [3.686, 0.875, 12.552], [9.368, 9.597, 13.994], [1.205, 0.911, 16.282], [3.988, 8.165, 15.133], [5.351, 8.947, 13.06], [3.166, 5.173, 12.981], [6.375, 7.297, 15.02], [3.481, 5.713, 17.424], [4.141, 9.847, 16.132], [2.118, 5.66, 14.322], [9.554, 1.509, 16.534], [6.184, 5.051, 10.735], [6.818, 6.551, 18.321], [3.464, 3.418, 15.756], [2.612, 10.222, 15.223], [5.16, 0.199, 13.247], [2.26, 5.211, 11.504], [2.984, 7.402, 17.856]]}, "structure_after_r2SCAN": {"cell_angstrom": [10.5, 10.5, 29.0], "elements": "O O Si O O O O Si O O O Si O O O Si O Si Si O O O O O O O Si O Si Si O O O Si O O Si O Si O Si O O O O Si O O Si O Si O O O O Si O O Si O O Si Si O O Si Si O Si Si O O O O Hf O O O O O O O O O Hf Hf O Hf Hf O O Hf O Hf O O O Hf O Hf Hf O O O O O O Hf Hf O O O Hf Hf O O Hf O Hf O O Hf O O O Hf O O O O Hf Hf O Hf O O O Hf O O O O Hf Hf O Y Ge O O O Ge Y O O Ge O O Ge O O O O O O Ge O Ge", "tags": "10001001100001100100101100100110101011111001100111110011100001001111001122121112221222121112211211212121222122111212121122221221111222112111212111111111111111111111111", "positions_angstrom": [[6.306, 9.05, 9.88], [10.329, 9.98, 5.442], [3.38, 1.358, 6.145], [6.757, 5.049, 8.339], [0.848, 9.438, 9.898], [6.169, 8.656, 5.642], [4.841, 9.188, 7.824], [2.139, 8.652, 10.568], [7.052, 3.509, 12.543], [3.032, 5.545, 5.217], [8.821, 7.913, 5.518], [7.364, 7.682, 6.185], [7.902, 3.769, 6.37], [8.4, 7.539, 10.331], [2.987, 2.145, 10.371], [0.332, 0.782, 6.26], [10.494, 8.426, 7.55], [4.091, 2.07, 9.178], [10.331, 9.633, 8.639], [9.469, 2.91, 8.366], [9.578, 1.808, 10.735], [4.723, 3.605, 8.966], [4.633, 6.129, 12.983], [5.104, 0.838, 9.551], [10.488, 4.592, 6.662], [1.016, 7.548, 5.251], [8.782, 2.881, 9.813], [3.54, 8.05, 5.879], [9.413, 3.357, 6.805], [7.534, 4.694, 11.622], [10.107, -0.051, 12.536], [0.295, 0.471, 7.864], [8.797, 4.27, 10.662], [10.304, 8.426, 5.92], [2.052, 8.496, 12.161], [1.853, 0.997, 5.824], [5.255, 7.39, 13.84], [8.061, 5.982, 12.387], [2.876, 2.004, 11.992], [10.521, 6.322, 11.297], [10.144, 1.529, 12.235], [9.912, 2.078, 5.938], [6.963, 6.157, 5.882], [7.162, 2.72, 9.579], [0.93, 4.888, 9.199], [3.625, 4.202, 5.983], [1.872, 6.428, 7.382], [6.235, 0.665, 19.313], [7.7, 8.518, 9.244], [3.568, 9.312, 10.117], [6.189, 4.041, 9.432], [6.983, 1.182, 16.867], [3.558, 1.579, 7.752], [3.666, 2.724, 5.293], [6.668, 0.863, 12.608], [4.922, 9.725, 9.343], [1.248, 1.961, 12.376], [4.324, 0.111, 5.678], [2.386, 6.914, 5.898], [5.187, 4.408, 6.35], [7.48, 7.823, 7.785], [9.109, 7.0, 11.679], [4.714, 9.126, 6.223], [2.556, 3.998, 7.206], [9.37, 7.98, 12.922], [1.32, 5.886, 10.43], [7.354, 2.175, 13.357], [3.637, 3.258, 12.738], [6.7, 4.818, 6.727], [1.29, 4.928, 7.618], [2.088, 7.181, 9.883], [8.77, 9.739, 9.065], [6.495, 5.125, 23.477], [1.245, 7.879, 21.716], [4.75, 4.892, 19.014], [1.236, 5.151, 21.525], [0.246, 9.233, 14.99], [8.815, 1.366, 18.911], [10.026, 3.937, 19.864], [4.749, 7.881, 21.704], [4.747, -0.094, 21.519], [6.495, -0.125, 23.472], [6.579, 2.443, 14.729], [2.992, 5.126, 23.471], [9.998, 8.999, 22.014], [8.243, 1.162, 23.109], [2.99, 4.253, 19.786], [8.244, 6.41, 23.106], [1.252, -0.244, 19.381], [5.367, 3.214, 17.692], [0.825, 2.777, 15.91], [4.745, 1.163, 23.103], [4.744, 2.629, 21.714], [6.989, 2.35, 18.582], [6.548, 3.982, 19.859], [9.995, 7.563, 23.541], [1.637, 6.865, 16.322], [8.134, -0.446, 19.453], [6.493, 7.566, 23.528], [4.9, 9.551, 18.854], [4.744, 6.416, 23.098], [8.375, 9.249, 17.501], [6.492, 2.316, 23.538], [6.558, 8.795, 19.835], [1.241, 2.626, 21.713], [9.992, 5.122, 23.477], [8.251, 7.876, 21.716], [2.135, 4.314, 15.935], [9.99, 3.745, 22.006], [9.991, 2.314, 23.534], [4.419, 6.844, 18.942], [0.849, 9.451, 17.614], [8.309, 5.192, 19.27], [2.991, 3.747, 22.006], [9.993, 9.304, 19.9], [2.998, 7.565, 23.528], [10.579, 7.612, 17.412], [9.998, -0.127, 23.485], [10.211, 2.694, 17.705], [4.251, 0.43, 17.207], [2.992, 2.315, 23.533], [2.998, 8.998, 22.002], [8.25, -0.1, 21.528], [4.746, 5.15, 21.521], [9.813, 6.447, 18.973], [1.243, 1.162, 23.105], [2.999, -0.126, 23.47], [9.117, 7.033, 16.254], [5.208, 0.128, 14.866], [5.829, 8.891, 16.963], [5.135, 1.985, 16.039], [6.495, 3.747, 22.008], [8.241, 2.622, 21.714], [1.242, 6.412, 23.105], [0.93, 4.403, 17.676], [8.421, 3.747, 17.853], [8.242, 5.15, 21.524], [1.147, 5.189, 19.472], [1.717, 6.997, 18.827], [3.058, 9.516, 19.814], [1.24, -0.096, 21.524], [1.18, 1.471, 18.43], [6.501, 8.998, 22.003], [7.225, 7.403, 16.584], [3.442, 8.641, 17.402], [1.952, 7.967, 14.213], [8.249, 0.118, 16.331], [9.018, 2.092, 13.315], [8.053, 9.866, 14.745], [3.746, 0.694, 12.479], [9.5, 9.44, 13.804], [1.341, 0.562, 16.091], [4.124, 7.828, 14.943], [5.45, 8.729, 12.874], [3.298, 4.975, 12.808], [6.521, 7.01, 14.771], [3.561, 5.263, 17.212], [4.271, 9.448, 15.975], [2.264, 5.382, 14.174], [9.66, 1.103, 16.378], [6.192, 4.958, 10.754], [6.94, 6.101, 18.083], [3.47, 2.933, 15.602], [2.758, 9.864, 15.078], [5.236, -0.028, 13.102], [2.353, 5.089, 11.373], [3.085, 6.956, 17.668]]}, "run_times": ["melt and quench of 2 cells with the learned potential PET-MAD, 64 runs (167 atoms): 2,322 to 6,673 s each on 4 vCPUs (AMD EPYC, Intel Xeon).", "r²SCAN relaxation, 127 runs (167 atoms): 107 to 737 s each on 16 vCPUs (AMD EPYC, Intel Xeon).", "HSE06 single point, 4 runs (167 atoms): 471 to 529 s each on 16 vCPUs (AMD EPYC)."]}